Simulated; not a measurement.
{"formula": "SrCuSb", "space_group": "P6_3/mmc", "property": "quasiparticle band gap", "method": {"name": "G₀W₀ from HSE06 with the DFT code's correction for the incomplete basis, without phonons or spin–orbit coupling", "program": "The DFT code, with the basis correction from", "known_error": "In our tests on 40 compounds of Cu, G₀W₀ from HSE06 with the basis correction and the self-energy's diagonal alone missed 27 measured band gaps by 0.2 eV on average (by 5% in the median) and by 0.9 at worst, and was too wide in 20 and too narrow in 7. It lay from 0.15 eV above to 0.96 eV above the 13 measured optical gaps, which excitons can lower, and differed from them by 14% in the median. Spin–orbit coupling was included in 1 of those tests."}, "notes": ["Spin–orbit coupling on Sb can narrow the gap by tenths of an eV or more where its p or d states form a band edge, above all a degenerate one.", "Coordinates of k are in the reciprocal axes of the conventional cell."], "values": {"band_gap_eV": 0.65, "gap_type": "indirect", "valence_top_at": "Γ", "conduction_bottom_at": "near k = (0.5, 0, 0.28)", "least_direct_gap_eV": 1.28, "least_direct_gap_at": "Γ", "numerical_error_eV": 0.25, "quasiparticle_weight_at_valence_top": 0.78, "quasiparticle_weight_at_conduction_bottom": 0.79, "gap_between_the_same_states_in_HSE06_eV": 0.4, "gap_between_the_same_states_with_bare_exchange_eV": 5.2, "band_gap_with_spin_orbit_eV": null}, "structure": {"cell": {"a": 4.494, "c": 8.806}, "sites": [["Sr", "2a", 0, 0, 0], ["Cu", "2c", "1/3", "2/3", 0.25], ["Sb", "2d", "1/3", "2/3", 0.75]], "relaxed_in": "r²SCAN+rVV10", "starting_structure": "a calculated one from the Materials Project"}, "ground_state": {"method": "r²SCAN+rVV10", "program": "dft", "energy_above_hull_meV_per_atom": 0, "band_gap_eV": 0.05, "band_gap_with_spin_orbit_eV": 0.0, "magnetic_order": "none"}, "notes_on_the_results": {"notes": ["On 144 k-points, with the screening and the empty bands cut off at 100 eV, G₀W₀'s gap is an unconverged 0.31 eV between the final edge states. Extrapolating the mesh, from 75 and 144 points, changes that by −0.03 eV. The DFT code's own correction for the incomplete basis, taken from two further runs on that finer mesh, one without it and one with it and with the program's own choice of bands and screening cutoff, changes it by +0.37 eV. An edge lies between the mesh's points, where the correction is interpolated. The numerical error is about ±0.25 eV, mostly from the basis. The basis's share of that error isn't measured for this crystal, but is taken as 40% of the correction, and at least 0.25 eV.", "The compact d levels of Cu converge very slowly with the basis in GW, so where they form a band edge, the gap rests on the DFT code's correction for that basis, and may be off by a few tenths of an eV.", "Spin–orbit coupling leaves r²SCAN with little or no gap, so its effect isn't estimated.", "The gap with spin–orbit coupling isn't given. The coupling's effect is taken from r²SCAN's band edges, and without a hybrid the crystal has hardly any gap.", "As is usual, this G₀W₀ takes only the self-energy's diagonal, and linearises the quasiparticle equation. The weights Z are from the runs without the basis correction.", "The DFT code gives the quasiparticle levels and their correction for the basis, and our own scripts extrapolate them in k-points and interpolate them onto a denser mesh of k-points."]}, "run_times": {"this_property": ["G₀W₀@HSE06 quasiparticle energies with their ground state, 2 runs (6 atoms, 394 bands, 100 eV screening cutoff): 22 s (75 k-points) and 39 s (144 k-points) on 16 vCPUs (AMD EPYC).", "r²SCAN+rVV10 single point with band energies (6 atoms, 196 k-points, bands at 26 k-points): 10 s on 4 vCPUs (AMD EPYC).", "G₀W₀@HSE06 quasiparticle energies without the basis correction, with their ground state (6 atoms, 144 k-points, 394 bands, 100 eV screening cutoff): 92 s on 4 vCPUs (Intel Xeon).", "G₀W₀@HSE06 quasiparticle energies with the basis correction, with their ground state (6 atoms, 144 k-points, 252 bands, 100 eV screening cutoff): 84 s on 4 vCPUs (Intel Xeon).", "r²SCAN single point, 2 runs (6 atoms): 6 s (75 k-points) and 8 s (405 k-points) on 4 vCPUs (AMD EPYC).", "r²SCAN single point with band energies, 3 runs (6 atoms, 196 k-points): from 8 s (bands at 12 k-points) to 12 s (bands at 77 k-points) on 4 vCPUs (AMD EPYC), summing to 28 s.", "r²SCAN+SOC single point with band energies (6 atoms, 108 k-points, with a search for the band edges over many further k-points): 8 s on 16 vCPUs (AMD EPYC).", "r²SCAN single point with band energies (6 atoms, 196 k-points, bands at 3 k-points): 6 s on 4 vCPUs (AMD EPYC).", "Together these used 34 vCPU-minutes."]}}